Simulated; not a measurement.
{"formula": "BaTaTeO6", "space_group": "P-31c", "property": "Bader charges", "method": {"name": "r²SCAN, with Bader's analysis of the density", "program": "our DFT code", "known_error": "In our tests on over 100 crystals, our DFT code's and VASP's mean charges of an element differed by 0.01 e in the median, and by about 0.3 e at most, in perchlorates, where our DFT code's match a calculation with all the electrons."}, "notes": ["A Bader charge is not an oxidation state: in a salt it's usually smaller, and in an alloy it also counts how the atoms share the space.", "Our own script averages the atoms' charges, and gives any maximum of the density on a bond between two like atoms of a non-metal or metalloid to those atoms.", "Electrons between the atoms, as in an electride, count as an atom's unless the density has a maximum there.", "The values leave out spin–orbit coupling."], "caution": "The crystal's structure or ground state is in some doubt; see the notes after the results.", "structure": {"cell": {"a": 5.446, "c": 11.331}, "sites": [["Ba", "2b", 0, 0, 0], ["Ta", "2c", "1/3", "2/3", 0.25], ["Te", "2d", "2/3", "1/3", 0.25], ["O", "12i", 0.0046, 0.399, 0.15]], "relaxed_in": "r²SCAN", "starting_structure": "a calculated one from the Alexandria database"}, "values": {"mean_charges_e": {"Ba": 1.72, "Ta": 2.93, "Te": 2.89, "O": -1.26}, "mean_basin_volumes_Å3": {"Ba": 26.3, "Ta": 9.5, "Te": 11.1, "O": 16.4}}, "ground_state": {"method": "r²SCAN", "program": "our DFT code", "energy_above_hull_meV_per_atom": 133, "magnetic_order": "none"}, "notes_on_the_results": {"notes": ["The remaining notes are on the crystal's structure and ground state.", "By the formula's charges, its Te has a partly filled s shell, so in the real crystal those ions may split into two valences and open a gap. In our tests BaBiO₃, SrBiO₃ and BiO₂ were metals with one Bi site, but had gaps in lower forms with two."]}, "run_times": {"this_property": ["Our DFT code, r²SCAN single point with Bader charges (18 atoms, 405 k-points): 11 s on 16 vCPUs (AMD EPYC)."]}}